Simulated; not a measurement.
{"formula": "ZnCr2Se4", "space_group": "Fd-3m", "property": "relaxed structure and ground state", "method": {"name": "OFR2", "program": "VASP 6.6.1", "in_general": "The crystal is relaxed with density functional theory in VASP, a plane-wave PAW code, using OFR2, a meta-GGA functional that takes the density's Laplacian in place of the orbitals' kinetic energy, with spin. DFT starts from a learned potential's guess (PET-MAD or PET-OMat) where that lies near the starting structure, and from the starting structure too where the guess goes far. A few collinear magnetic orders are tried wherever a moment survives, and the relaxation keeps the starting symmetry unless such an order lowers it. All this is at 0 K, for perfectly ordered crystals, without zero-point energy, spin–orbit coupling, a Hubbard U or long-range dispersion forces. VASP gives the energies, forces and stresses, and our own optimiser moves the atoms and the cell, with the stress corrected for the finite cutoff. In our tests 14 of 17 magnets with up to four atoms gave a result, for 4 to 38 core-hours each, and most larger ones hadn't after three hours on 16 CPUs. Its stress missed its energy's slope by enough to move the volumes of elemental H, Mn and Fe by 4 to 5%, and its forces on Zr were noisy by up to 0.08 eV/Å. Two elements that it doesn't take here converged in it to energies that seem too low by over 0.1 eV per atom, and a compound could do the same.", "caveats": ["In our tests this functional took one or more elements, which it isn't run on, to energies that seem too low by over 0.1 eV per atom. A compound could do the same."]}, "values": {"volume_Å3_per_atom": 20.21, "density_g_per_cm3": 5.7, "formation_energy_eV_per_atom": -0.717, "band_gap_eV": 0.3, "least_direct_gap_eV": 0.34, "magnetic_order": "ferromagnetic", "net_spin_moment_μB_per_formula_unit": 6.0, "largest_atomic_spin_moment_μB": 2.77}, "structure": {"origin_choice": 2, "cell": {"a": 10.42}, "sites": [["Zn", "8a", 0.125, 0.125, 0.125], ["Cr", "16d", 0.5, 0.5, 0.5], ["Se", "32e", 0.2596, 0.2596, 0.2596]], "relaxed_in": "OFR2", "starting_structure": "a calculated one from the Materials Project", "before_relaxation": {"space_group": "Fd-3m", "origin_choice": 2, "cell": {"a": 10.542}, "sites": [["Zn", "8a", 0.125, 0.125, 0.125], ["Cr", "16d", 0.5, 0.5, 0.5], ["Se", "32e", 0.2596, 0.2596, 0.2596]]}}, "notes_on_the_results": {"notes": ["Relaxed ZnCr₂Se₄: space group Fd-3m, 14 atoms in the primitive cell, 20.21 Å³ per atom, 5.70 g/cm³", "Neighbours: Zn has 4 Se at 2.43 Å [ZnSe₄ tetrahedron]. Cr has 6 Se at 2.51 Å [CrSe₆ octahedron, angles 85 to 95°]. Se has 1 Zn at 2.43 Å and 3 Cr at 2.51 Å. The shortest Cr–Cr distance is 3.68 Å.", "Formation energy: −0.717 eV per atom, from hcp Zn (space group P6_3/mmc), antiferromagnetic bcc Cr (space group Im-3m) and trigonal Se (space group P3_121).", "Magnetism: undecided, since the lowest states are too close to rank with confidence. The results here are for one of them, which is ferromagnetic, with a net moment of 6.00 μB per formula unit (μ₀M = 0.494 T). The moments within atomic spheres, whose radii are about 0.4 of each atom's shortest bond and so grow with it, are Cr 2.77, Se −0.05 μB.", "This is the lowest state found from seven collinear starts. On the structure relaxed from parallel spins, rougher runs with fewer k-points give the states these energies in meV per Cr, by the share of Cr–Cr pairs that are opposed: parallel, 0; 1/3 at 3.68 Å and 2/3 at 6.38 Å, +2.8; 1/4 at 3.68 Å and half at 6.38 Å, +4.2; 2/3 at 3.68 Å and 1/3 at 6.38 Å, +18.3. In the rougher runs, an opposed order at +2.8 meV per Cr has a gap in OFR2 that is 0.66 eV wider than parallel spins'. The list leaves out further states, from +19.9 up.", "Band gap (OFR2): 0.30 eV, from the top of the valence bands at a point near k = (0.28, 0.28, 0) in the majority spin to the bottom of the conduction bands at Γ in the other. At their nearest, the two edges' k-points lie 0.24 Å⁻¹ apart. The least direct gap within one spin is 0.34 eV, at Γ. Here k is in the reciprocal axes of the conventional cell."]}, "run_times": {"this_calculation": ["VASP, OFR2 single point, 6 runs (14 atoms, light settings): from 1.7 min (3×3×3 k-mesh) to 14 min (4×4×4 k-mesh, spin-polarised) on 4 vCPUs, summing to 37 min.", "VASP, OFR2 single point, 5 runs (spin-polarised): from 9.7 min (28 atoms, 32 k-points, light settings) to 40 min (28 atoms, 32 k-points) on 16 vCPUs (AMD EPYC), summing to 85 min.", "The learned potential PET-OMat, finite-difference Hessian to precondition DFT's relaxation, 3 runs: from 11 s to 17 s (both of those: 28 atoms) on 4 vCPUs (AMD EPYC), summing to 41 s.", "VASP, OFR2 relaxation (14 atoms, 4×4×4 k-mesh, spin-polarised, 5 steps): 58 min on 16 vCPUs (AMD EPYC).", "VASP, OFR2 relaxation (28 atoms, 36 k-points, spin-polarised, 11 steps): 3.5 h on 32 vCPUs (AMD EPYC).", "VASP, OFR2 relaxation, unfinished (28 atoms, 32 k-points, spin-polarised): 10 h on 32 vCPUs (AMD EPYC).", "VASP, OFR2 single point with band energies (14 atoms, 4×4×4 k-mesh, bands at 46 k-points, spin-polarised): 13 min on 16 vCPUs (AMD EPYC).", "Together these used 477 vCPU-hours."]}}